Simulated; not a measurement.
{"formula": "SnWO4", "space_group": "P2_13", "property": "lattice thermal conductivity", "of": {"temperature_K": 600}, "method": {"name": "the phonons' Boltzmann equation with three-phonon, four-phonon and isotope scattering, and wave-like tunnelling between branches, on forces from r²SCAN", "program": "The DFT code, phono3py 4.13 and FourPhonon 1.3, with our own scripts for the force constants", "known_error": "In our tests near 300 K, some in PBEsol, crystals that were too anharmonic for this method or had imaginary modes came out at 0.3 to 4 times the measured value."}, "notes": ["The crystal is taken as perfectly ordered, and any mixing of its elements on one kind of site, as in a solid solution, would usually lower the conductivity, and greatly if their masses differ widely.", "An element's sites are numbered in the order in which the structure lists them.", "Wavevectors q are in the reciprocal axes of the conventional cell.", "The values leave out spin–orbit coupling.", "The remaining notes are on the crystal's structure and ground state.", "A real form can lie above another if it is made at high pressure or temperature. DFT can also misrank two forms, as r²SCAN puts rutile above anatase, and hcp Co above bcc.", "In a wide-gap oxide of Ti, V, Nb, Ta, Mo or W, the gap in r²SCAN is typically 0 to 15% below the measured edge of absorption, by our tests.", "With spin–orbit coupling a gap in r²SCAN is usually too narrow, so it needn't be nearer the real one than the gap without."], "caution": "Some of these results are doubtful; see the notes after them.", "values": {"conductivity_W_per_m_K": null}, "structure": {"cell": {"a": 7.361}, "sites": [["Sn", "4a", 0.3374, 0.3374, 0.3374], ["W", "4a", 0.6637, 0.6637, 0.6637], ["O", "4a", 0.8017, 0.8017, 0.8017], ["O", "12b", 0.0495, 0.3648, 0.2754]], "relaxed_in": "r²SCAN", "starting_structure": "a calculated one from the Open Quantum Materials Database"}, "ground_state": {"method": "r²SCAN", "program": "dft", "energy_above_hull_meV_per_atom": 28, "magnetic_order": "none"}, "notes_on_the_results": {"notes": ["The conductivity isn't settled, since at 600 K the calculated widths of its phonons are on average 31.1% of their frequencies, counting none as over 100%, and we trust this perturbation theory only up to 8%. Without four-phonon scattering, whose calculated rates are unsure once they are so high, the mean width would be 9.2%. The fitted force constants give no imaginary phonon.", "The solution itself came to 0.78 W/(m K), as a mean over directions. That and the figures below may be far off, and count as no values. In our tests, crystals that were too anharmonic mostly came out at 0.4 to 0.9 times their measured conductivities, but CuI at 4 times. The force constants were fitted to the forces in 58 randomly displaced supercells, with Born charges found by perturbation theory with r²SCAN.", "The heat capacity is 2.29 MJ/(m³ K). In displacements as large as classical thermal motion's, the cubic forces are 21% of the harmonic ones. The strongest bonds set that figure, which says little of a loosely held atom. Over all the modes, most of which carry little heat, the phonons' widths are on average 31.1% of their frequencies, and would be 9.2% without four-phonon scattering. Four-phonon collisions make 48% of the scattering of those that carry the heat.", "Half of the heat is carried by phonons below 24 cm⁻¹, and nine tenths below 280, in a spectrum that reaches 971 and whose widest gap runs from 345 to 794. Half is carried by free paths of over 4.3 nm, in modes that hold 0.39% of the heat capacity. Half is carried by phonons that are faster than 1.6 km/s, and half by those that live longer than 2.6 ps. These medians follow whichever modes still carry the heat, so more scattering can raise them.", "By frequency, in steps of 50 cm⁻¹ from zero, the shares of the heat are 74, 7, 5, 2, 0, 5 and 3%, with 4% above 350. By branch, counted from the lowest at each wavevector, the first 6 carry 20, 28, 25, 1, 0 and 0%, and the other 66 together 25%.", "These are the 8 modes with the largest shares of the heat on this mesh of 343 wavevectors, each with its number of equivalent wavevectors, its frequency, speed and lifetime, and their joint share: branch 3 at q = (1/7, 1/7, 0), ×12, 23 cm⁻¹, 2.3 km/s, 4.2 ps, 8.9%; branch 3 at q = (1/7, 0, 0), ×6, 16 cm⁻¹, 2.5 km/s, 5.0 ps, 7.2%; branch 1 at q = (1/7, 0, 0), ×6, 10 cm⁻¹, 1.6 km/s, 10 ps, 6.6%; branch 2 at q = (1/7, 0, 0), ×6, 11 cm⁻¹, 1.6 km/s, 11 ps, 6.5%; branch 2 at q = (1/7, 1/7, 0), ×12, 16 cm⁻¹, 1.7 km/s, 5.2 ps, 6.3%; branch 3 at q = (1/7, 1/7, 1/7), ×8, 28 cm⁻¹, 2.3 km/s, 3.4 ps, 4.5%; branch 1 at q = (1/7, 1/7, 0), ×12, 14 cm⁻¹, 1.6 km/s, 3.7 ps, 3.9%; branch 2 at q = (2/7, 1/7, 0), ×12, 24 cm⁻¹, 1.6 km/s, 3.1 ps, 2.7%. The modes nearest Γ also stand for the longer waves that the mesh misses, so their shares, and those of the lowest frequencies, depend on the mesh. The four-phonon rates are sampled at random, so the lifetime and share of a mode that is scattered mostly that way can be far off.", "It would be 26% higher without four-phonon scattering, the same with one isotope of each element, and the same by relaxation times. Tunnelling between modes gives 83% of it, or 0.65 W/(m K), which is left out of the shares of the heat above. Our own correction for the longest sound waves, which phono3py's mesh samples poorly, gives 3% of the conductivity. In grains of 100 nm, whose walls scatter every phonon, it is 0.77 W/(m K), or 99% as much. Of the heat in those grains, tunnelling aside, half is carried below 24 cm⁻¹ and nine tenths below 284, and the lowest three branches carry 71%. Tunnelling isn't calculated again for the mean values without four-phonon scattering, with one isotope of each element and in grains, but is held at 0.65 W/(m K).", "By the fitted force constants, the lowest optical mode at Γ is 47 cm⁻¹, with 48% of its kinetic energy on O (42% on O2), 32% on W and 20% on Sn; and the lowest mode of the waves that double the cell, at X, is 32 cm⁻¹, moving the atoms mostly across the wavevector, with 36% of its kinetic energy on W, 36% on Sn and 28% on O (26% on O2). Under 40 cm⁻¹ the fit can be off by tens of cm⁻¹, and can hide a weak instability.", "At 600 K its phonons are strongly damped. Heat then also shifts their frequencies, which is left out, and can change the value by a third or more. The widths and the four-phonon share may be too high, and the conductivity too low, since the crystal has stiff bonds, with phonons up to 971 cm⁻¹, and where such bonds swing, as in a molecular ion, this method can overstate four-phonon scattering.", "A separate calculation of its harmonic spectrum, by frozen waves, found no imaginary mode at its own wavevectors.", "The remaining notes are on the crystal's structure and ground state.", "Another structure of this formula, a measured one (COD 9007595) in space group Pnna, lies 26 meV per atom below the crystal."]}, "run_times": {"this_property": ["Drawing of randomly displaced supercells: 2 s on 4 vCPUs (AMD EPYC).", "r²SCAN single point, 62 runs: from 10 s (72 atoms, 4 k-points) to 37 s (120 atoms, 4 k-points) on 16 vCPUs (AMD EPYC), summing to 20 min.", "r²SCAN DFPT permittivity and Born charges with their ground state (24 atoms, 3×3×3 k-mesh, further k-points of its own for the field's response): 15 s on 16 vCPUs (AMD EPYC).", "phono3py and FourPhonon, phonon Boltzmann transport with three-phonon scattering and randomly sampled four-phonon processes, after a fit of force constants to given forces (24 atoms, 343 three-phonon q-points): 2.2 min on 16 vCPUs (Intel Xeon).", "Together these used 6.1 vCPU-hours."]}}